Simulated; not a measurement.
{"formula": "CaIr4B4", "space_group": "P4_2/nmc", "property": "orbital make-up of the electronic states", "method": {"name": "r²SCAN, with Löwdin's projections of the states", "program": "our DFT code", "known_error": "In our tests on 61 crystals, our DFT code and VASP agreed within 0.05 eV on a centre and 1 point on a share nine times in ten, but another choice of orbitals often changes a share by 10 to 60% of itself, and typically moves a centre by 0.1 eV, or by 0.3 for an early metal's d and 0.7 for a metal's p."}, "notes": ["Our DFT code projects the states on free atoms' orbitals, made orthogonal by Löwdin's method, and our own script averages over energy, so counts and shares are approximate.", "A shell's centre is the mean energy of the middle 80% of its filled states, over all its element's atoms, and its marks are the means around their 10% and 90% points. Its count includes its share of the bonds, so a formally empty shell has one too.", "Energies are from the Fermi level, and states are counted down to −12 eV, or −17 for B 2p. A shell may have gaps between its marks, so its centre is a mean and needn't be a level. Weight in a distant band can pull a mark far out, and the centre too.", "Densities of states are of both spins, and are converged to about 5%, except beside narrow peaks and in dips. Those at the Fermi level are averaged over about 0.1 eV, so beside a steep edge they take in its tail.", "The rest of the states lies in shells that aren't named, such as most elements' outer s, or in no orbital, as between the atoms. Most metals' empty p shells aren't projected on, so their neighbours' counts and shares take in part of that weight.", "The empty d shell of Ca is projected on for the shares, and not for the counts.", "The d shell of Ca is wide enough to take in part of the neighbours' states, so its weight at the Fermi level can be too high.", "These states are calculated without spin–orbit coupling, which would split Ir 5d."], "values": {"filled_shells": {"Ir 5d": {"electrons_per_atom": 7.9, "centre_eV": -3.98, "lower_mark_eV": -7.4, "upper_mark_eV": -1.3}, "B 2p": {"electrons_per_atom": 2.6, "centre_eV": -5.38, "lower_mark_eV": -8.9, "upper_mark_eV": -1.8}}, "states_at_the_fermi_level_per_eV_per_atom": 0.37, "mean_states_per_eV_per_atom_in_ranges_from_the_fermi_level": {"−1.5 to 0 eV": 0.37, "−0.3 to 0 eV": 0.35, "0 to 0.3 eV": 0.35, "0 to 1.5 eV": 0.33}, "shares_at_the_fermi_level_percent": {"Ir 5d": 59, "B 2p": 22, "Ca 3d": 7, "the rest": 11}, "states_at_the_fermi_level_per_eV_per_atom_of_its_element": {"Ca 3d": 0.25, "Ir 5d": 0.49, "B 2p": 0.18}}, "structure": {"origin_choice": 2, "cell": {"a": 5.388, "c": 7.365}, "sites": [["Ca", "2a", 0.75, 0.25, 0.75], ["Ir", "8g", 0.25, 0.5028, 0.6062], ["B", "8g", 0.25, 0.0739, 0.9038]], "relaxed_in": "r²SCAN", "starting_structure": "a calculated one from the Alexandria database"}, "ground_state": {"method": "r²SCAN", "program": "our DFT code", "energy_above_hull_meV_per_atom": 96, "magnetic_order": "none"}, "notes_on_the_results": {"notes": ["Within 1.5 eV of the Fermi level the density of states, per eV and atom and averaged over about 0.1 eV, is highest (0.85) at the lower end of that range. Within 1.5 eV of the Fermi level it is lowest (0.14) at −0.70 eV.", "The remaining notes are on the crystal's structure and ground state.", "The crystal lies 96 meV per atom above another structure of this formula, one from Alexandria in space group P4_2/n."]}, "run_times": {"this_property": ["Our DFT code, r²SCAN single point with density of states, 2 runs (18 atoms, 245 k-points, 1,296-point k-mesh for the density of states): 16 to 37 s each on 16 vCPUs.", "Of these, the runs added for the analysis of the shells (methods run: r²SCAN) used 9.9 vCPU-minutes.", "Of these, the runs added for the analysis of the Fermi level (methods run: r²SCAN) used 4.3 vCPU-minutes.", "A calculation may also rest on runs that weren't added for it."]}}